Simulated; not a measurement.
{"formula": "LaAl3(BO3)4", "space_group": "R32", "property": "Seebeck coefficient against doping and temperature", "of": {"carriers": "electrons"}, "method": {"name": "Boltzmann equation at a constant relaxation time, on HSE06's bands with spin–orbit coupling, as our own script fitted them to its levels and r²SCAN's", "program": "The DFT code and BoltzTraP2 26.3.1", "known_error": "In our only tests with gaps over 1 eV in r²SCAN, on three oxides and TiCoSb, whose gaps reach 2.2 eV, it fell short of all 14 measured coefficients, typically by a third."}, "notes": ["BoltzTraP2 interpolated the bands from 104 k-points that symmetry leaves distinct, and misses further points near the edges by about 2 meV.", "Each mass is that of one parabolic band with as many electrons and the same conductivity or Seebeck coefficient.", "The values without an axis are for grains of all orientations side by side.", "While one sign of carrier conducts, the coefficient depends on how the relaxation time changes with energy, and not on its length. The second set of values has scattering in proportion to the density of states, which in doped crystals missed measurements by more, nearly always falling short, and sometimes had the wrong sign.", "The highest power factor is sought among the dopings of 10¹⁷ to 10²¹ per cm³ that give the coefficient the carriers' own sign, and leave the Fermi level within 0.5 eV of the gap.", "Doping only moves the Fermi level in the static crystal's bands, which is crude at 10²¹ per cm³. Phonon drag and polarons are left out, and whether the crystal can be so doped or so heated isn't calculated.", "The remaining notes are on the crystal's structure and ground state.", "The gap in r²SCAN is typically 20 to 30% too narrow, by our tests."], "structure": {"cell": {"a": 9.366, "c": 7.357}, "sites": [["La", "3a", 0, 0, 0], ["Al", "9d", 0.5567, 0, 0], ["B", "3b", 0, 0, 0.5], ["B", "9e", 0.4402, 0, 0.5], ["O", "9e", 0.589, 0, 0.5], ["O", "9e", 0.8514, 0, 0.5], ["O", "18f", 0.0345, 0.2225, 0.195]], "relaxed_in": "r²SCAN", "starting_structure": "a calculated one from the Alexandria database"}, "values": {"net_doping_per_cm3": [1e+18, 1e+19, 1e+20, 1e+21], "seebeck_coefficient_microvolt_per_K": {"300 K": [-625, -428, -235, -83], "600 K": [-711, -513, -316, -131], "900 K": [-747, -549, -351, -155]}, "seebeck_coefficient_with_scattering_by_density_of_states_microvolt_per_K": {"300 K": [-572, -374, -182, -52], "600 K": [-662, -464, -268, -100], "900 K": [-710, -512, -315, -128]}, "seebeck_coefficient_by_axis_microvolt_per_K": {"a": {"300 K": [-619, -421, -226, -71], "600 K": [-696, -498, -301, -115], "900 K": [-732, -533, -335, -139]}, "c": {"300 K": [-631, -433, -241, -91], "600 K": [-721, -523, -326, -140], "900 K": [-757, -558, -360, -163]}}, "conductivity_over_relaxation_time_1e18_per_ohm_m_s": {"300 K": [0.017, 0.17, 1.7, 14], "600 K": [0.015, 0.15, 1.4, 13], "900 K": [0.012, 0.12, 1.2, 11]}, "conductivity_over_relaxation_time_by_axis_1e18_per_ohm_m_s": {"a": {"300 K": [0.011, 0.11, 1.1, 8.4], "600 K": [0.009, 0.089, 0.88, 7.2], "900 K": [0.0071, 0.071, 0.7, 5.9]}, "c": {"300 K": [0.028, 0.28, 2.8, 26], "600 K": [0.026, 0.26, 2.5, 24], "900 K": [0.023, 0.23, 2.3, 21]}}, "fermi_level_above_the_conduction_band_bottom_eV": {"300 K": [-0.12, -0.06, 0.0, 0.11], "600 K": [-0.31, -0.19, -0.06, 0.09], "900 K": [-0.51, -0.33, -0.15, 0.06]}, "conductivity_mass_in_electron_masses": {"300 K": [1.7, 1.7, 1.7, 2.0], "600 K": [1.9, 1.9, 2.0, 2.2], "900 K": [2.3, 2.3, 2.3, 2.5]}, "seebeck_mass_in_electron_masses": {"300 K": [2.8, 2.8, 2.8, 2.9], "600 K": [2.7, 2.7, 2.7, 2.5], "900 K": [2.4, 2.4, 2.4, 2.1]}, "highest_power_factor_over_relaxation_time_1e10_W_per_m_K2_s": {"300 K": 11, "600 K": 23, "900 K": 27}, "doping_at_that_power_factor_per_cm3": {"300 K": 4e+20, "600 K": 6e+20, "900 K": 7e+20}, "seebeck_coefficient_at_that_power_factor_microvolt_per_K": {"300 K": -137, "600 K": -169, "900 K": -184}, "gap_of_these_bands_eV": 7.09}, "ground_state": {"method": "r²SCAN", "program": "dft", "energy_above_hull_meV_per_atom": 0, "magnetic_order": "none"}, "notes_on_the_results": {"notes": ["The bands are r²SCAN's, corrected by a fit to HSE06's own levels at 48 k-points. Near the edges the fit misses a point that is left out of it by about 9 meV, on average.", "The bands have a gap of 7.09 eV, against a gap of 5.38 eV in r²SCAN with spin–orbit coupling. HSE06 places f bands only roughly, so these results would be unreliable if the narrow f bands of La lay near a band edge, which this calculation doesn't tell.", "Within 0.3 eV of their bottom, the conduction bands have minima at a point near k = (0.01, 0, 0.56) (2 valleys). Here k is in the reciprocal axes of the conventional cell. Valleys with a barrier of under 15 meV between them count as one."]}, "run_times": {"this_property": ["r²SCAN+SOC single point with band energies, 4 runs (20 atoms, 4×4×4 k-mesh): from 10 s (bands at 6 k-points) to 21 s (bands at 66 k-points) on 16 vCPUs (AMD EPYC), summing to 68 s.", "Gaussian-process model of a hybrid's correction to the bands, 4 runs: 1 to 4 s each on 4 vCPUs (Intel Xeon), summing to 8 s.", "HSE06+SOC single point with band energies, 3 runs (20 atoms, 3×3×3 k-mesh, light settings): from 3.1 min (bands at 12 k-points) to 4.2 min (bands at 18 k-points) on 16 vCPUs (AMD EPYC), summing to 11 min.", "BoltzTraP2, band interpolation and Boltzmann transport (20 atoms, 28 bands, 104 irreducible k-points): 11 s on 4 vCPUs (Intel Xeon).", "BoltzTraP2, band interpolation and search for valleys (20 atoms, 28 bands, 104 irreducible k-points): 2 s on 4 vCPUs (Intel Xeon).", "Together these used 3.2 vCPU-hours."]}}